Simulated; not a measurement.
{"formula": "PdPtAl", "space_group": "Pnma", "property": "optical response and colour of a metal", "method": {"name": "r²SCAN", "program": "dft", "known_error": "In our tests on 21 metals, its reflectance near 633 nm missed the measured one by 4 percentage points in the median, but by 19 to 28 in copper, TiN and AuAl₂, and in an earlier test by 38 in VN."}, "notes": ["The spectrum is that of independent particles, without local fields or spin–orbit coupling. The free electrons' damping isn't calculated, but taken as 0.1 eV. The transitions between bands are smeared by 0.1 eV, and their lifetimes, which would smooth peaks and dips, are left out.", "A reflectance is a flat surface's at normal incidence, and the colour is that of its mirror reflection in daylight. They and ε are means over polarisations. The film is free-standing and has that mean ε, and the sunlight is AM1.5G. The sphere is far smaller than the wavelength, and a value for a range is a mean over photon energy.", "The lowest plasmon is taken as the first energy at which ε₁ rises through zero with an ε₂ under 2, or under 5 if that zero is sharp. The strongest peak of energy loss can lie far higher. Over 8 eV ε₁ often grazes zero, so the plasmon can be many eV wide, and another zero could have counted. Its energy hasn't been tested against measurement."], "values": {"unscreened_plasma_energy_of_free_electrons_eV": 4.76, "least_unscreened_plasma_energy_over_polarisations_eV": 3.54, "polarisation_of_plasmon_and_onset": "along c", "lowest_plasmon_eV": 17.93, "interband_onset_eV": null, "reflectance_percent": {"450 nm": 52, "550 nm": 59, "633 nm": 59, "650 nm": 59}, "permittivity_at_633_nm": {"ε1": -4.2, "ε2": 21}, "interband_ε2": {"0.5 eV": 52, "0.75 eV": 40, "1 eV": 36, "1.25 eV": 31, "1.5 eV": 25, "2 eV": 21, "3 eV": 11, "5 eV": 6.1}, "plasmonic_quality_−ε1/ε2_at_633_nm": 0.19, "colour_CIELAB": {"L*": 81, "a*": -1, "b*": 6, "C*": 6}, "sunlight_absorbed_by_an_opaque_piece_percent": 39, "daylight_through_a_10_nm_film_percent": 24, "width_of_hyperbolic_range_eV": 0.0, "absorption_of_a_small_sphere_in_water_um2_per_um3": {"400 to 700 nm": 18, "700 to 1350 nm": 4.9}, "mean_interband_ε2_from_800_to_2500_nm": 36}, "structure": {"cell": {"a": 5.41, "b": 4.076, "c": 7.865}, "sites": [["Pd", "4c", 0.1609, 0.25, 0.0678], ["Pt", "4c", 0.0429, 0.25, 0.7129], ["Al", "4c", 0.1859, 0.25, 0.3983]], "relaxed_in": "r²SCAN", "starting_structure": "a calculated one from the Open Quantum Materials Database"}, "ground_state": {"method": "r²SCAN", "program": "dft", "energy_above_hull_meV_per_atom": 19, "magnetic_order": "none"}, "notes_on_the_results": {"notes": ["The free electrons' plasma energy is 4.76 eV (3.5 along a, 4.7 along b and 5.8 along c). The plasmon is given for light polarised along c, where the crystal conducts best. That polarisation's ε₁ first rises through zero at 3.96 eV, but with an ε₂ of 5.7 that is too damped to count as a plasmon. The lowest zero that is sharp, or has little loss, is the plasmon at 17.93 eV.", "For light polarised along c, the ε₂ of the transitions between bands is already over 1 at 0.3 eV, the lowest energy that is looked at, so no onset is given. A clear window, in which it stays under 1 just above the plasmon, is looked for only where the plasmon lies under 5 eV.", "At 633 nm, by axis, ε is 0.32 + 23i along a, −2.4 + 22i along b and −10 + 20i along c. Depending on the polarisation, it reflects 55% along a, 57% along b and 65% along c, a contrast of 10 points.", "The absorption of a small sphere of it in water has no strong, clear peak between 0.5 and 5 eV, but rises to 58 μm² per μm³ by 5 eV. The sphere's plasmon needs ε₁ near −3.5 and a small ε₂.", "From 0.52 eV to 1.04 eV, ε₁ is negative for one polarisation and positive for another, and that is the widest of several such stretches. But to count as hyperbolic it has to be larger in size than ε₂ in both, and no such range is 0.05 eV wide. Within that stretch it comes nearest at 0.80 eV, where ε is 12 + 47i along a, −11 + 37i along b and −49 + 42i along c.", "The remaining notes are on the crystal's structure and ground state.", "The crystal lies 19 meV per atom above another structure of this formula, one from our own calculations in space group Pnma too but with its atoms arranged differently."]}, "run_times": {"this_property": ["r²SCAN single point with independent-particle optics (12 atoms, 336 k-points, 168-point k-mesh for the optics, 174 bands, k·p interpolation between the k-points): 2.4 min on 4 vCPUs (Intel Xeon)."]}}